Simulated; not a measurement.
{"formula": "Co3CuGa4", "space_group": "P4/mmm", "property": "magnetic moments under pressure", "method": {"name": "r²SCAN, from cells of slightly less and more volume with the shape and atoms relaxed, at 0 K", "program": "dft", "known_error": "In our tests of r²SCAN on three strongly magnetic metals, the net moment's fall with pressure was within 12% of the measured one in two of them, but three times too small in YFe₂, and in 29 crystals whose d ln m/d ln V was 1 or more, another meta-GGA found no magnetic order in half, and typically differed by a factor of two in the rest."}, "notes": ["The remaining notes are on the crystal's structure and ground state.", "r²SCAN puts the magnetic metals Cr, Fe and Co too low in energy beside many of their compounds, so one that has been made can seem unstable, most of all where that element is among its competing phases.", "r²SCAN can give a metal moments that are too large, or that the real one lacks, and can choose the wrong order."], "values": {"log_moment_slope_with_log_volume": 2.19, "hydrostatic_bulk_modulus_GPa": 165}, "structure": {"cell": {"a": 2.874, "c": 11.645}, "sites": [["Co", "1a", 0, 0, 0], ["Co", "2g", 0, 0, 0.2437], ["Cu", "1b", 0, 0, 0.5], ["Ga", "2h", 0.5, 0.5, 0.1217], ["Ga", "2h", 0.5, 0.5, 0.3632]], "relaxed_in": "r²SCAN", "starting_structure": "a calculated one from the Alexandria database"}, "ground_state": {"method": "r²SCAN", "program": "dft", "energy_above_hull_meV_per_atom": 43, "magnetic_order": "antiferromagnetic"}, "notes_on_the_results": {"notes": ["With 2% less and more volume (steps of 0.02 in ln V), and the shape and atoms relaxed, in the same magnetic order, the pressure changes by +3.46 and −3.13 GPa, which is a bulk modulus of 165 GPa. Each 1% of volume changes a by 0.33% and c by 0.35%.", "The integral of the spin density's size, which is 0.34 μB per atom, changes by −4.30% when squeezed and by +4.46% when stretched, so d ln m/d ln V is 2.19."]}, "run_times": {"this_property": ["r²SCAN relaxation in a fixed cell, 5 runs (16 atoms, 576 k-points, spin-polarised): from 30 s (2 steps) to 52 s (4 steps) on 16 vCPUs (AMD EPYC), summing to 3.1 min."]}}